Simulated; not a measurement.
{"formula": "Mg6CdZnO8", "space_group": "P4/mmm", "property": "band gap", "method": {"name": "HSE06, without phonons or spin–orbit coupling, but for the values that name the coupling", "program": "dft", "known_error": "In our tests on 31 oxides and halides of Zn, Cd, Ga, In, Ge, Sn or Sb, HSE06's gap was nearly always narrower than the measured one, by 0.55 eV on average."}, "notes": ["Whether the gap is direct is left open, since the calculated cell is nearly 8 copies of a smaller one, whose bands it folds together."], "values": {"band_gap_eV": 2.96, "gap_type": null, "least_direct_gap_eV": null, "band_gap_with_spin_orbit_eV": 2.96}, "structure": {"cell": {"a": 4.32, "c": 8.57}, "sites": [["Mg", "1a", 0, 0, 0], ["Mg", "1b", 0, 0, 0.5], ["Mg", "4i", 0, 0.5, 0.2565], ["Cd", "1c", 0.5, 0.5, 0], ["Zn", "1d", 0.5, 0.5, 0.5], ["O", "2e", 0, 0.5, 0.5], ["O", "2f", 0, 0.5, 0], ["O", "2g", 0, 0, 0.25], ["O", "2h", 0.5, 0.5, 0.2651]], "relaxed_in": "r²SCAN", "starting_structure": "a calculated one from the Materials Project"}, "ground_state": {"method": "r²SCAN", "program": "dft", "energy_above_hull_meV_per_atom": 79, "band_gap_eV": 2.07, "magnetic_order": "none"}, "notes_on_the_results": {"notes": ["Spin–orbit coupling doesn't change the gap in r²SCAN on this structure, and so is taken not to change HSE06's."]}, "run_times": {"this_property": ["HSE06 single point (16 atoms, 64 k-points): 14 s on 16 vCPUs (AMD EPYC).", "r²SCAN+SOC single point with band energies (16 atoms, 64 k-points, with a search for the band edges over many further k-points): 9 s on 16 vCPUs (AMD EPYC).", "Together these used 6.1 vCPU-minutes.", "Of these, the runs added for a study of the band edges with spin–orbit coupling (methods run: r²SCAN+SOC) used 2.4 vCPU-minutes.", "A calculation may also rest on runs that weren't added for it."]}}